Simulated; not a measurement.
{"formula": "BaAg3In2", "space_group": "P6/mmm", "property": "optical response and colour of a metal", "method": {"name": "r²SCAN", "program": "dft", "known_error": "In our tests on 21 metals, its reflectance near 633 nm missed the measured one by 4 percentage points in the median, but by 19 to 28 in copper, TiN and AuAl₂, and in an earlier test by 38 in VN."}, "notes": ["The spectrum is that of independent particles, without local fields or spin–orbit coupling. The free electrons' damping isn't calculated, but taken as 0.1 eV. The transitions between bands are smeared by 0.1 eV, and their lifetimes, which would smooth peaks and dips, are left out.", "A reflectance is a flat surface's at normal incidence, and the colour is that of its mirror reflection in daylight. They and ε are means over polarisations. The film is free-standing and has that mean ε, and the sunlight is AM1.5G. The sphere is far smaller than the wavelength, and a value for a range is a mean over photon energy.", "r²SCAN puts the filled d bands of Ag too high, so any transitions from them begin too low, in a true metal by some tenths of an eV.", "The lowest plasmon is taken as the first energy at which ε₁ rises through zero with an ε₂ under 2, or under 5 if that zero is sharp. The strongest peak of energy loss can lie far higher. Over 8 eV ε₁ often grazes zero, so the plasmon can be many eV wide, and another zero could have counted. Its energy hasn't been tested against measurement."], "structure": {"cell": {"a": 6.107, "c": 4.607}, "sites": [["Ba", "1a", 0, 0, 0], ["Ag", "3g", 0.5, 0, 0.5], ["In", "2c", "1/3", "2/3", 0]], "relaxed_in": "r²SCAN", "starting_structure": "a calculated one from the Alexandria database"}, "values": {"unscreened_plasma_energy_of_free_electrons_eV": 4.81, "least_unscreened_plasma_energy_over_polarisations_eV": 4.13, "polarisation_of_plasmon_and_onset": "along c", "lowest_plasmon_eV": 8.87, "interband_onset_eV": null, "reflectance_percent": {"450 nm": 61, "550 nm": 69, "633 nm": 69, "650 nm": 68}, "permittivity_at_633_nm": {"ε1": -12, "ε2": 19}, "interband_ε2": {"0.5 eV": 78, "0.75 eV": 33, "1 eV": 22, "1.25 eV": 23, "1.5 eV": 19, "2 eV": 18, "3 eV": 5.9, "5 eV": 4.0}, "plasmonic_quality_−ε1/ε2_at_633_nm": 0.61, "colour_CIELAB": {"L*": 86, "a*": -2, "b*": 6, "C*": 6}, "sunlight_absorbed_by_an_opaque_piece_percent": 32, "daylight_through_a_10_nm_film_percent": 29, "width_of_hyperbolic_range_eV": 0.0, "absorption_of_a_small_sphere_in_water_um2_per_um3": {"400 to 700 nm": 25, "700 to 1350 nm": 4.9}, "mean_interband_ε2_from_800_to_2500_nm": 31}, "ground_state": {"method": "r²SCAN", "program": "dft", "energy_above_hull_meV_per_atom": 80, "magnetic_order": "none"}, "notes_on_the_results": {"notes": ["The free electrons' plasma energy is 4.81 eV (4.1 across c and 5.9 along c). The plasmon is given for light polarised along c, where the crystal conducts best. With the transitions between bands, the lowest plasmon lies at 8.87 eV, where that polarisation's ε₁ rises through zero and ε₂, with the free electrons' part, is 1.2. By axis, the lowest plasmons are: 7.92 eV across c and none under 8 eV along c.", "Up to 8 eV, the mean ε₂ of the transitions between bands has a local peak of 7.9 at 3.4 eV. For light polarised along c, the ε₂ of the transitions between bands is already over 1 at 0.3 eV, the lowest energy that is looked at, so no onset is given. A clear window, in which it stays under 1 just above the plasmon, is looked for only where the plasmon lies under 5 eV.", "At 633 nm, depending on the polarisation, it reflects 66% across c and 75% along c, a contrast of 9 points.", "Between 0.5 and 5 eV, a small sphere of it in water absorbs with its most prominent peak at 3.08 eV, where its cross-section for each volume is 58 μm² per μm³ and ε is −3.3 + 5.5i for the polarisation that absorbs most. By 5 eV that cross-section has risen further, to 114. The sphere's plasmon needs ε₁ near −3.5 and a small ε₂.", "From 7.93 eV to 8 eV, the highest that is looked at, ε₁ is negative for one polarisation and positive for another. But to count as hyperbolic it has to be larger in size than ε₂ in both, and no such range is 0.05 eV wide. Within that stretch it comes nearest at 7.99 eV, where ε is 0.05 + 1.5i across c and −0.44 + 1.7i along c.", "The remaining notes are on the crystal's structure and ground state.", "Another structure of this formula, one from Alexandria in space group Cmcm, lies 29 meV per atom below the crystal."]}, "run_times": {"this_property": ["r²SCAN single point with independent-particle optics (6 atoms, 490 k-points, 95 bands, k·p interpolation between the k-points): 68 s on 4 vCPUs (Intel Xeon)."]}}